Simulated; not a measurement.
{"property": "energy of a planar fault", "host": "CdTe", "host_structure": "zinc-blende", "fault": "coherent twin boundary on (1 1 1)", "series": ["The coherent twin boundary on (1 1 1) in zinc-blende crystals", "Planar faults in zinc-blende CdTe"], "definition": "The energy is the excess over the perfect crystal, for each unit of the fault's area. The twin is a rotated one, which keeps the crystal's polarity.", "method": "r²SCAN, with plane waves and PAW, in a periodic cell of 36 atoms with no vacuum, and two boundaries in its 68 Å. The stacking defines the structure, so none was searched for. The atoms and the cell relaxed along the normal, keeping the threefold symmetry. The plane waves faded out smoothly about a cutoff of 390 eV, with Gaussian smearing of 0.01 eV, and energies are taken to zero width. It was relaxed on 6×6×1 k-points, and its energy is on 10×10×1. The DFT code's search for lower electronic states ran on each final structure, and included magnetic ones. HSE06, PBEsol and LDA repeated it as single points on r²SCAN's structures, at 300, 300 and 300 eV. The structures were scaled by 0.990 for PBEsol and 0.977 for LDA, which brings the pure host to that functional's own volume. HSE06 took the coarser mesh, and its energies add r²SCAN's change from that to the finer one. TASK gave band edges alone. There is no spin–orbit coupling, and no vibration or temperature. Neighbours are listed out to 3.46 Å, or to 1.22 times the nearest one's distance if that is more.", "known_errors": "Against measured intrinsic, I2 and single Shockley faults in 20 semiconductors, the median error was 10% (6 mJ/m²) in r²SCAN, 11% in HSE06, 18% in PBEsol and 29% in LDA. r²SCAN missed by a factor of 1.7 to 4.6 in ZnO, where it was low, and in GaN, InN, BeO, ZnS and ZnSe, where it was high. Other stackings' energies weren't checked. Cells half as long again moved 14 faults' energies by 1.2 mJ/m² (0.5%) on average, and at most by 9 (2.5%).", "fault_energy_mJ_per_m2": {"r2SCAN": 4.6, "HSE06": 4.6, "PBEsol": 5.9, "LDA": 7.1}, "agreement": "The methods agree on the sign. They span 2.5, or 45% of their mean size.", "band_edges": {"about": "These are one-electron levels of the repeated cell, with no exciton. Each shift is from the perfect crystal's edge, aligned by the atoms' potentials midway between faults, and a narrowing over the gap means that the bands overlap. r²SCAN looked for the edges at the crystal's valleys and along lines of the plane's zone, and the other functionals took its best k-points, which are in the cell's first two reciprocal vectors. A share is a level's within 4 Å of a fault's middle, where 22% of the atoms lie. A level that the fault binds weakly or repels depends on the faults' spacing, and on the field that their steps of potential leave between them. A shift away from the gap comes from the repetition, and a lone fault has none. Against 12 measured falls of an exciton's energy at stacking faults, HSE06's narrowing had a median error of 23% (0.03 eV). It was within 15% for six of seven faults in 4H-SiC and 78% too large for the (4,1) fault, and 31 to 52% too small in GaN, ZnO and GaAs. Other boundaries' levels weren't checked. Cells half as long again moved five narrowings by 0.02 eV (14%) on average, and more than doubled 3C-SiC's, which is polar.", "HSE06": {"perfect_gap_eV": 1.512, "narrowing_eV": -0.004, "last_filled_level": {"shift_eV": 0.001, "share_near_a_fault": 0.25, "k_in_the_plane": [0.0, 0.0]}, "first_empty_level": {"shift_eV": 0.005, "share_near_a_fault": 0.21, "k_in_the_plane": [0.0, 0.0]}}, "r2SCAN": {"perfect_gap_eV": 1.173, "narrowing_eV": -0.004, "last_filled_level": {"shift_eV": 0.002, "share_near_a_fault": 0.25, "k_in_the_plane": [0.0, 0.0]}, "first_empty_level": {"shift_eV": 0.006, "share_near_a_fault": 0.21, "k_in_the_plane": [0.0, 0.0]}}, "TASK": {"perfect_gap_eV": 1.985, "narrowing_eV": -0.005, "last_filled_level": {"shift_eV": 0.002, "share_near_a_fault": 0.24, "k_in_the_plane": [0.0, 0.0]}, "first_empty_level": {"shift_eV": 0.007, "share_near_a_fault": 0.2, "k_in_the_plane": [0.0, 0.0]}}, "agreement_on_the_narrowing": "Every method is within 0.01 of zero."}, "rise_in_an_electron's_potential_energy_across_the_fault_towards_the_cation_face_eV": {"r2SCAN": 0.008, "HSE06": 0.008, "PBEsol": 0.005, "LDA": 0.002}, "at_the_fault_r2SCAN": {"energy_for_each_cell_of_the_plane_meV": 5.4, "area_of_that_cell_ang2": 18.62, "on_the_coarser_mesh_mJ_per_m2": 4.5, "expansion_along_the_normal_ang": 0.011, "before_relaxing_mJ_per_m2": 4.7, "layers_by_cubic_or_hexagonal_stacking": "cccchcccccccchcccc", "nearest_inequivalent_atoms": [{"element": "Cd", "height_ang": -5.21, "stacking": "cubic", "neighbours_ang": "4 Te at 2.840", "bader_charge_e": 0.62}, {"element": "Te", "height_ang": -2.37, "stacking": "cubic", "neighbours_ang": "4 Cd at 2.841", "bader_charge_e": -0.62}, {"element": "Cd", "height_ang": -1.42, "stacking": "hexagonal", "neighbours_ang": "4 Te at 2.842", "bader_charge_e": 0.62}, {"element": "Te", "height_ang": 1.42, "stacking": "hexagonal", "neighbours_ang": "4 Cd at 2.841", "bader_charge_e": -0.62}, {"element": "Cd", "height_ang": 2.37, "stacking": "cubic", "neighbours_ang": "4 Te at 2.840", "bader_charge_e": 0.62}, {"element": "Te", "height_ang": 5.21, "stacking": "cubic", "neighbours_ang": "4 Cd at 2.840", "bader_charge_e": -0.62}]}, "perfect_crystal_r2SCAN": {"space_group": "F-43m (216)", "unstrained_cell_to_which_the_indices_refer": {"a_ang": 6.558, "b_ang": 6.558, "c_ang": 6.558, "alpha": 90.0, "beta": 90.0, "gamma": 90.0}, "bulk_modulus_at_fixed_shape_and_sites_GPa": 40, "unstrained_gap_eV": 1.17, "atoms": [{"element": "Te", "neighbours_ang": "4 Cd at 2.839", "bader_charge_e": -0.62}, {"element": "Cd", "neighbours_ang": "4 Te at 2.839", "bader_charge_e": 0.62}]}, "structure_r2SCAN": {"space_group": "P6_3mc (186)", "cell_ang": [[4.637, 0.0, 0.0], [2.318, 4.016, 0.0], [0.0, 0.0, 68.17]], "atoms_ang": ["Cd 0.000 0.000 -0.011", "Te 0.000 0.000 2.828", "Cd 4.637 2.677 3.775", "Te 4.637 2.677 6.614", "Cd 2.318 1.339 7.561", "Te 2.318 1.339 10.401", "Cd 0.000 0.000 11.347", "Te 0.000 0.000 14.186", "Cd 4.637 2.677 15.138", "Te 4.637 2.677 17.982", "Cd 0.000 0.000 18.929", "Te 0.000 0.000 21.768", "Cd 2.318 1.339 22.715", "Te 2.318 1.339 25.554", "Cd 4.637 2.677 26.501", "Te 4.637 2.677 29.341", "Cd 0.000 0.000 30.288", "Te 0.000 0.000 33.127", "Cd 2.318 1.339 34.074", "Te 2.318 1.339 36.913", "Cd 4.637 2.677 37.860", "Te 4.637 2.677 40.699", "Cd 0.000 0.000 41.646", "Te 0.000 0.000 44.486", "Cd 2.318 1.339 45.432", "Te 2.318 1.339 48.271", "Cd 4.637 2.677 49.223", "Te 4.637 2.677 52.067", "Cd 2.318 1.339 53.014", "Te 2.318 1.339 55.853", "Cd 0.000 0.000 56.800", "Te 0.000 0.000 59.639", "Cd 4.637 2.677 60.586", "Te 4.637 2.677 63.426", "Cd 2.318 1.339 64.373", "Te 2.318 1.339 67.212"]}, "run_times": ["r²SCAN relaxation of the perfect crystal, in the DFT code (2 atoms): 9 s on 8 vCPUs (AMD EPYC).", "r²SCAN relaxation of a fault, with single points of it and of the perfect crystal, in the DFT code (36 atoms): 257 s on 16 vCPUs (AMD EPYC).", "HSE06 single points on r²SCAN's structures, in the DFT code (36 atoms): 1,053 s on 16 vCPUs (Intel Xeon).", "PBEsol search for the perfect crystal's volume, in the DFT code (2 atoms): 4 s on 8 vCPUs (AMD EPYC).", "PBEsol single points on r²SCAN's structures, in the DFT code (36 atoms): 110 s on 16 vCPUs (AMD EPYC).", "LDA search for the perfect crystal's volume, in the DFT code (2 atoms): 3 s on 8 vCPUs (AMD EPYC).", "LDA single points on r²SCAN's structures, in the DFT code (36 atoms): 221 s on 16 vCPUs (Intel Xeon).", "TASK single points on r²SCAN's structures, in the DFT code (36 atoms): 253 s on 16 vCPUs (Intel Xeon)."]}